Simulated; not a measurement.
{"formula": "K3La2NdTe6", "space_group": "C2/m", "property": "band gap", "method": {"name": "HSE06, without phonons or spin–orbit coupling, but for the values that name the coupling", "program": "our DFT code", "known_error": "In our tests on six semiconductors with 4f electrons in the core, HSE06's gap was narrower than the measured one, mostly an edge of absorption, by 0.35 eV on average and by up to 0.6."}, "notes": ["HSE06's band edges were sought on its k-mesh, at points where the ground state's bands lie at or near their edges, and where its own levels pointed to a narrower gap. So a place that symmetry doesn't fix is usually taken from those bands, and is only rough.", "Real 4f levels can lie within the gap, and absorb light below it.", "Coordinates of k are in the reciprocal axes of the conventional cell.", "The remaining notes are on the crystal's structure and ground state.", "Nd is calculated as trivalent, with its 4f electrons held in the core, so their moment and levels are left out. Its PAW file is pslibrary's, regenerated with an added f projector that was set by agreement with VASP.", "The ground state's values with spin–orbit coupling are our DFT code's without it, plus the changes that VASP finds in r²SCAN, since our DFT code can't add it with our PAW files that hold 4f electrons in the core."], "caution": "The crystal's structure or ground state is in some doubt; see the notes after the results.", "structure": {"cell": {"a": 8.056, "b": 13.954, "c": 8.521, "beta": 108.37}, "sites": [["K", "2a", 0, 0, 0], ["K", "4g", 0, 0.3323, 0], ["La", "4h", 0, 0.1665, 0.5], ["Nd", "2d", 0, 0.5, 0.5], ["Te", "4i", 0.2441, 0, 0.7202], ["Te", "8j", 0.2379, 0.3353, 0.7198]], "relaxed_in": "r²SCAN+rVV10", "starting_structure": "a calculated one from the Alexandria database"}, "values": {"band_gap_eV": 2.09, "gap_type": "indirect", "valence_top_at": "Γ", "conduction_bottom_at": "zone-boundary point k = (0, 1, 0)", "least_direct_gap_eV": 2.52, "least_direct_gap_at": "near k = (0, 0.87, 0)", "band_gap_with_spin_orbit_eV": 1.83, "least_direct_gap_with_spin_orbit_eV": 2.4}, "ground_state": {"method": "r²SCAN+rVV10", "program": "our DFT code", "energy_above_hull_meV_per_atom": 0, "band_gap_eV": 1.78, "band_gap_with_spin_orbit_eV": 1.53, "magnetic_order_without_4f_moments": "none"}, "notes_on_the_results": {"notes": ["The gap with spin–orbit coupling is HSE06's, less the 0.26 eV that the coupling takes from the gap in VASP's r²SCAN on this structure. That is only an estimate, and may be too wide, since VASP's band edges weren't searched for. The least direct gap with it is estimated in the same way. The coupling can't be added in our DFT code, since our PAW files with 4f electrons in the core are only scalar-relativistic.", "The remaining notes are on the crystal's structure and ground state.", "The ground state's band edges weren't searched for again with spin–orbit coupling, so its gap with that may be too wide."]}, "run_times": {"this_property": ["Our DFT code, HSE06 single point with band energies (12 atoms, 3×3×3 k-mesh, bands at 7 k-points): 3.1 min on 16 vCPUs (AMD EPYC)."]}}